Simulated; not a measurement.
{"formula": "As2S3", "space_group": "P2_1/c", "property": "an insulator's quasiparticle gap, as photoemission measures it", "method": {"name": "G₀W₀, starting from the crystal as relaxed in r²SCAN+rVV10", "program": "dft", "settings": {"start": "r²SCAN"}, "as_run": ["G₀W₀ from r²SCAN, by the DFT code, on the structure that r²SCAN+rVV10 relaxed in the DFT code, with the screening's full dependence on frequency and without spin–orbit coupling or phonons."], "by_quantity": ["band gap, least direct gap: G₀W₀ from r²SCAN"], "in_general": "One step of many-body perturbation theory corrects a starting functional's band edges for screened exchange and correlation. Excitons, phonons and spin–orbit coupling, which usually lower absorption edges, are left out. Started from r²SCAN it averaged 0.1 eV above 24 simple solids' measured gaps, and started from HSE06 0.3, scattering by 0.2. From r²SCAN, shallow filled d levels left gaps too narrow, by 1.4 eV in CuCl and 0.5 in ZnO, probably partly because our basis is incomplete. The DFT code calculates the quasiparticle levels. Our own scripts extrapolate them in plane waves and k-points, interpolate the corrections onto the crystal's denser bands, and for heavy atoms may estimate spin–orbit coupling from its effect in r²SCAN."}, "notes": ["G₀W₀ from r²SCAN, by the DFT code, on the structure that r²SCAN+rVV10 relaxed in the DFT code, with the screening's full dependence on frequency and without spin–orbit coupling or phonons."], "caution": "Some of these results are doubtful; see the notes after them.", "values": {"band_gap_by_G₀W₀_from_r²SCAN_in_eV": 2.99, "least_direct_gap_by_G₀W₀_from_r²SCAN_in_eV": 3.22, "excess_of_the_least_direct_gap_over_the_band_gap_by_G₀W₀_from_r²SCAN_in_eV": 0.24}, "structure": {"cell": {"a": 4.28, "b": 9.634, "c": 12.196, "beta": 110.06}, "sites": [["As", "4e", 0.0988, 0.3074, 0.2342], ["As", "4e", 0.3759, 0.179, 0.0129], ["S", "4e", 0.0572, 0.706, 0.1224], ["S", "4e", 0.1669, 0.1027, 0.1516], ["S", "4e", 0.3868, 0.6222, 0.9006]], "relaxed_in": "r²SCAN+rVV10", "starting_structure": "a measured one from the Crystallography Open Database"}, "notes_on_the_results": {"notes": ["Band gap by G₀W₀: 2.99 eV, indirect, from the zone-boundary point k = (0.5, 0, 0) to a point near k = (0.07, 0.29, −0.31). The least direct gap is 3.22 eV, at Γ. Here k is in the reciprocal axes of the conventional cell.", "In r²SCAN without rVV10, G₀W₀'s two edge states lie 2.10 eV apart. With bare exact exchange in place of r²SCAN's exchange and correlation they would lie 8.4 eV apart, so screening takes back 5.5 eV. The quasiparticles' weights Z are 0.75 at the top and 0.78 at the bottom.", "Convergence: 12 k-points, with the screening and the empty bands cut off at 100 eV, give an unconverged 2.89 eV. Extrapolating the mesh, from 8 and 12 points, changes that by 0.00 eV. Extrapolating the basis, by runs with harder PAW files and cutoffs of up to 260 eV on a coarser mesh, and by a remainder that is fitted to higher cutoffs in small cells, changes it by +0.10 eV. An edge lies between the mesh's points, where the correction is interpolated. The numerical error is about ±0.06 eV, mostly from the basis.", "Spin–orbit coupling changes r²SCAN's gap by under 0.02 eV."], "on_the_method": {"caveats": ["An edge lies between the mesh's points, where the correction is interpolated. The numerical error is about ±0.06 eV, mostly from the basis."], "uncertainty_of_the_calculation": {"band gap": "0.06 eV"}}}, "run_times": {"this_calculation": ["G₀W₀@r²SCAN quasiparticle energies with their ground state, 3 runs (20 atoms): from 5.5 min (2 k-points, 2,369 bands, 165 eV screening cutoff) to 12 min (12 k-points, 1,168 bands, 100 eV screening cutoff) on 16 vCPUs (Intel Xeon), summing to 23 min.", "G₀W₀@r²SCAN quasiparticle energies with their ground state, 2 runs (20 atoms, 2 k-points): 4.1 min (1,168 bands, 100 eV screening cutoff) and 23 min (1,250 bands, 105 eV screening cutoff) on 4 vCPUs (Intel Xeon).", "G₀W₀@r²SCAN quasiparticle energies with their ground state (20 atoms, 2 k-points, 4,592 bands, 260 eV screening cutoff): 13 min on 60 vCPUs (AMD EPYC).", "r²SCAN+rVV10 single point with band energies (20 atoms, 20 k-points, bands at 6 k-points): 41 s on 4 vCPUs (AMD EPYC).", "r²SCAN single point (20 atoms, 20 k-points): 15 s on 4 vCPUs (Intel Xeon).", "r²SCAN single point (20 atoms, 84 k-points): 9 s on 16 vCPUs (Intel Xeon).", "r²SCAN single point with band energies, 3 runs (20 atoms, 20 k-points): from 7 s (bands at 37 k-points) to 15 s (bands at 72 k-points) on 16 vCPUs, summing to 33 s.", "r²SCAN single point with band energies (20 atoms, 20 k-points, bands at 3 k-points): 11 s on 4 vCPUs (Intel Xeon).", "r²SCAN+SOC single point with band energies (20 atoms, 20 k-points, with a search for the band edges over many further k-points): 36 min on 16 vCPUs (AMD EPYC).", "Together these used 30 vCPU-hours."]}}